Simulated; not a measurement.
{"formula": "MoCr2Pt8", "space_group": "C2/m", "property": "relaxed structure and formation energy", "method": {"name": "r²SCAN", "program": "our DFT code", "known_error": "On magnetic metals in our tests, it missed measured formation enthalpies by 0.08 eV per atom and volumes by 2% on average. Its competing phases and elements may have used any of our builds. Put on one zero, their energies agreed within 0.13 meV per atom in nine of ten, but about one magnetic run in fifty ended in another state."}, "notes": ["A learned potential took the relaxation's first steps, and DFT finished it. No distortion of lower symmetry was looked for, except any that an order of spins or orbitals brings, so the crystal may be unstable against one.", "The values with spin–orbit coupling rest on a further run, with no atom moved and the spins started along c. All the others leave it out. In our tests on six compounds, our DFT code and VASP differed by 0.01 eV per atom on average in the coupling's effect on the formation energy.", "The hull is built from a list of measured and predicted phases of these elements, in the same method. Most of those were relaxed by a learned potential and then loosely by DFT, which in a few left the potential's cell as it was.", "In our tests the cohesive energies of 22 transition metals missed by 0.4 eV per atom on average, and a compound carries its elements' errors in proportion.", "The states at the Fermi level are averaged over about 0.1 eV.", "A label such as Pt1 counts that element's sites, in the structure's order.", "The formation energy is relative to bcc Mo, antiferromagnetic bcc Cr and fcc Pt.", "Our list of phases has no other structure of this formula, so none was compared.", "r²SCAN puts the magnetic metals Cr, Fe and Co too low in energy beside many of their compounds, so one that has been made can seem unstable, most of all where that element is among its competing phases. In our tests, the formation energies of CoSb, Co₂P, Zr₂Co, HfCo₂, FeGe, FeSi and Cr₃Si lay about 0.1 to 0.2 eV per atom above measured ones, but those of Pt's alloys with Cr or Fe (CrPt₃, FePt, FePt₃ and Fe₃Pt) lay about as far below.", "r²SCAN can give a metal moments that are too large, or that the real one lacks, and can choose the wrong order."], "structure": {"cell": {"a": 14.026, "b": 3.927, "c": 6.222, "beta": 106.1}, "sites": [["Mo", "2a", 0, 0, 0], ["Cr", "4i", 0.2781, 0, 0.3647], ["Pt", "4i", 0.0968, 0, 0.4468], ["Pt", "4i", 0.1823, 0, 0.9181], ["Pt", "4i", 0.3639, 0, 0.8152], ["Pt", "4i", 0.4529, 0, 0.2712]], "relaxed_in": "r²SCAN", "before_relaxation": {"source": "a calculated one from the Alexandria database", "space_group": "C2/m", "cell": {"a": 14.097, "b": 3.944, "c": 6.268, "beta": 106.63}, "sites": [["Mo", "2a", 0, 0, 0], ["Cr", "4i", 0.2783, 0, 0.3577], ["Pt", "4i", 0.1004, 0, 0.4485], ["Pt", "4i", 0.1812, 0, 0.9125], ["Pt", "4i", 0.3617, 0, 0.8119], ["Pt", "4i", 0.4548, 0, 0.27]]}}, "values": {"formation_energy_eV_per_atom": -0.312, "energy_above_hull_meV_per_atom": 40, "cohesive_energy_eV_per_atom": 5.59, "band_gap_eV": 0.0, "states_at_fermi_level_per_eV_per_atom": 0.84, "unenhanced_sommerfeld_coefficient_mJ_per_K2_per_mol_of_atoms": 1.99, "density_g_per_cm3": 17.76, "volume_Å3_per_atom": 14.97, "magnetic_order": "antiferromagnetic", "kind_of_order_is_decided_in_this_method": true, "net_moment_μB_per_formula_unit": 0.0, "formation_energy_with_spin_orbit_eV_per_atom": -0.299, "band_gap_with_spin_orbit_eV": 0.0, "states_at_fermi_level_with_spin_orbit_per_eV_per_atom": 0.83, "dimensions_of_bonding": 3, "is_polar": false, "nearest_neighbours_Å": {"Cr–Pt": 2.67, "Pt–Pt": 2.7, "Mo–Pt": 2.73}, "neighbours": {"Mo": "12 Pt at 2.73 to 2.79 Å [cuboctahedron]", "Cr": "10 Pt at 2.67 to 2.80 Å and 2 Cr at 2.84 Å [cuboctahedron]", "Pt1": "3 Cr (2 at 2.68 and 1 at 2.73 Å), 8 Pt at 2.70 to 2.97 Å and 1 Mo at 2.73 Å [cuboctahedron]", "Pt2": "8 Pt at 2.73 to 2.84 Å, 3 Cr (1 at 2.73 and 2 at 2.79 Å) and 1 Mo at 2.74 Å [cuboctahedron]", "Pt3": "7 Pt at 2.70 to 2.79 Å, 3 Cr (1 at 2.73 and 2 at 2.80 Å) and 2 Mo at 2.76 Å [cuboctahedron]", "Pt4": "1 Cr at 2.67 Å, 9 Pt at 2.76 to 2.85 Å and 2 Mo at 2.79 Å [cuboctahedron]"}, "shortest_distances_of_other_pairs_Å": {"Mo–Mo": 3.93, "Mo–Cr": 3.93}, "lowest_mixture_of_other_formulas": [{"formula": "CrPt2", "space_group": "I4/mmm", "share_of_atoms": 0.545, "formation_energy_eV_per_atom": -0.413, "structure_is_from": "our own calculations"}, {"formula": "MoPt4", "space_group": "I4/m", "share_of_atoms": 0.455, "formation_energy_eV_per_atom": -0.279, "structure_is_by_analogy": true}], "energy_above_that_mixture_meV_per_atom": 40}, "run_times": {"relaxation_and_ground_state": ["The learned potential PET-OMat, first guess at the structure, which DFT may not use (11 atoms): 8 s on 4 vCPUs (AMD EPYC).", "Our DFT code, r²SCAN single point (11 atoms, 72 k-points, spin-polarised): 13 s on 4 vCPUs (AMD EPYC).", "Our DFT code, r²SCAN single point, 19 runs: from 8 s (11 atoms, 336 k-points, light settings) to 57 s (22 atoms, 180 k-points, spin-polarised, light settings) on 16 vCPUs, summing to 9.2 min.", "Our DFT code, r²SCAN relaxation, 3 runs (spin-polarised): from 23 s (11 atoms, 240 k-points, 5 steps) to 73 s (11 atoms, 240 k-points, 6 steps) on 16 vCPUs, summing to 2.2 min.", "Our DFT code, r²SCAN single point with band energies (11 atoms, 588 k-points, bands at 404 k-points, spin-polarised): 73 s on 16 vCPUs (AMD EPYC).", "Our DFT code, r²SCAN single point with density of states (11 atoms, 135 k-points, 1,080-point k-mesh for the density of states, spin-polarised): 33 s on 16 vCPUs (AMD EPYC).", "Our DFT code, r²SCAN+SOC single point with density of states (11 atoms, 135 k-points, 1,080-point k-mesh for the density of states): 2.7 min on 16 vCPUs (AMD EPYC).", "Together these used 4.2 vCPU-hours."]}}